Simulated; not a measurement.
{"material": "amorphous BTmO₃ on GaN", "family": "amorphous insulators on GaN and silicon carbide", "design": {"channel": "GaN", "host": "B", "guest": "Tm", "share": 0.5, "nitrogen": 0}, "what": "one periodic stack of amorphous BTmO₃ and GaN(0001), with two interfaces", "formula": "Ga120Tm24B24H18N120O81", "method": "Quenched from the melt with the learned potential PET-MAD, and partly relaxed in r²SCAN (our DFT code) with the channel's inner planes held. The barriers use this stack's line-up, HSE06 edges for the channel, and dielectric-dependent PBE0 edges for the vibrating glass. The channel is two mirrored halves, whose backs are capped with hydrogen and face each other across a gap.", "check_against_measurements": {"summary": "Barriers for holes were compared with 18 photoemission values from three groups, mostly of simple oxides on GaN. A change of insulator within one group's values was 0.63 eV off, against 1.03 eV for predicting no change, but among the metal oxides alone it was hardly better than predicting no change. Barriers for electrons failed the same check (1.6 eV off, no better than no change), and oxynitrides, the interface's own dipole and the other properties are unchecked.", "properties": {"barrier for holes": {"bar": "missed, with an error in a change of 0.63 eV, where 0.5 was allowed and predicting no change gives 1.03", "least_change_taken_as_resolved": "0.65 eV"}}, "failed": {"barrier for electrons": "an error in a change of 1.63 eV, against a bar of 0.50 and 1.60 for predicting no change"}}, "known_limit": "Against 12 measured cases on GaN and SiC, ten of this method's conduction edges were within about 0.8 eV, as often high as low. MgO's was about 3 eV too low, and that of an oxide of Al and Ti 1.5 eV too high. So a change in the barrier for electrons between insulators was no better than predicting none. Where our DFT code holds a lanthanide's 4f shell in the core, it uses pslibrary's PAW files with an added f projector. That projector was set by agreement with VASP, so a repeat in VASP isn't wholly independent.", "caveats": ["The learned potential treated Tm as Lu. DFT has Tm with its 4f shell in the core, so the edges leave out any 4f levels.", "By our own rule, a cell is partly crystallised if its cations' strongest Bragg peak is over half a perfect crystal's. Glassy ones have 0.15 to 0.4 of it, and some lie between.", "The hybrid's gaps of these glasses can miss those of real films by about 2 eV either way. Silica's is 9.9 eV against a measured 8.9 (Afanas'ev and Stesmans, 2000), and MgO's barriers on GaN are 2.3 eV for holes and 0.1 for electrons, against a measured 1.2 and 2.8 (Supardan and colleagues, 2019)."], "quench_ps": 13.8, "partly_crystallised": false, "strongest_bragg_peak_of_the_cations": 0.231, "barriers_ev": {"electrons": 3.405, "holes": 0.893}, "r2scan_gap_at_one_k_point_ev": 1.615, "largest_force_left_ev_angstrom": 0.062, "structure_from_learned_potential": {"lattice_angstrom": [[9.567, 5.524, 0.0], [-9.567, 5.524, 0.0], [0.0, 0.0, 46.241]], "sites_fractional": [["Ga", 0.9974, 0.5026, 0.6073], ["Ga", 0.165, 0.8314, 0.6082], ["Ga", 0.9988, 0.9952, 0.609], ["Ga", 0.1686, 0.3351, 0.6064], ["Ga", 0.3322, 0.6693, 0.6033], ["Ga", 0.3232, 0.1642, 0.6077], ["Ga", 0.4938, 0.4953, 0.6043], ["Ga", 0.6513, 0.8227, 0.6052], ["Ga", 0.5026, 0.0108, 0.6044], ["Ga", 0.6668, 0.334, 0.6017], ["Ga", 0.8236, 0.6637, 0.6073], ["Ga", 0.8305, 0.1641, 0.604], ["N", 0.1631, 0.6655, 0.5928], ["N", 0.3291, 0.9997, 0.5932], ["N", 0.1576, 0.1639, 0.5928], ["N", 0.3307, 0.5013, 0.5914], ["N", 0.4971, 0.8403, 0.5918], ["N", 0.4934, 0.3276, 0.5921], ["N", 0.6586, 0.6625, 0.5918], ["N", 0.8271, 0.9912, 0.5943], ["N", 0.6695, 0.1685, 0.59], ["N", 0.834, 0.5035, 0.5922], ["N", 0.9966, 0.8291, 0.594], ["N", 0.9997, 0.3351, 0.5943], ["Ga", 0.1656, 0.667, 0.5505], ["Ga", 0.332, 0.9999, 0.5508], ["Ga", 0.1652, 0.1657, 0.5508], ["Ga", 0.3329, 0.4997, 0.5497], ["Ga", 0.5002, 0.8348, 0.5497], ["Ga", 0.498, 0.3318, 0.55], ["Ga", 0.6663, 0.6661, 0.5499], ["Ga", 0.8334, 0.9981, 0.551], ["Ga", 0.6669, 0.1663, 0.5487], ["Ga", 0.8346, 0.5017, 0.5501], ["Ga", 0.9999, 0.833, 0.5514], ["Ga", 0.0008, 0.3344, 0.5508], ["N", 0.0, 0.5, 0.5368], ["N", 0.1667, 0.8333, 0.5368], ["N", 0.0, 0.0, 0.5368], ["N", 0.1667, 0.3333, 0.5368], ["N", 0.3333, 0.6667, 0.5368], ["N", 0.3333, 0.1667, 0.5368], ["N", 0.5, 0.5, 0.5368], ["N", 0.6667, 0.8333, 0.5368], ["N", 0.5, 0.0, 0.5368], ["N", 0.6667, 0.3333, 0.5368], ["N", 0.8333, 0.6667, 0.5368], ["N", 0.8333, 0.1667, 0.5368], ["Ga", 0.0, 0.5, 0.4944], ["Ga", 0.1667, 0.8333, 0.4944], ["Ga", 0.0, 0.0, 0.4944], ["Ga", 0.1667, 0.3333, 0.4944], ["Ga", 0.3333, 0.6667, 0.4944], ["Ga", 0.3333, 0.1667, 0.4944], ["Ga", 0.5, 0.5, 0.4944], ["Ga", 0.6667, 0.8333, 0.4944], ["Ga", 0.5, 0.0, 0.4944], ["Ga", 0.6667, 0.3333, 0.4944], ["Ga", 0.8333, 0.6667, 0.4944], ["Ga", 0.8333, 0.1667, 0.4944], ["N", 0.1667, 0.6667, 0.4806], ["N", 0.3333, 1.0, 0.4806], ["N", 0.1667, 0.1667, 0.4806], ["N", 0.3333, 0.5, 0.4806], ["N", 0.5, 0.8333, 0.4806], ["N", 0.5, 0.3333, 0.4806], ["N", 0.6667, 0.6667, 0.4806], ["N", 0.8333, 1.0, 0.4806], ["N", 0.6667, 0.1667, 0.4806], ["N", 0.8333, 0.5, 0.4806], ["N", 0.0, 0.8333, 0.4806], ["N", 1.0, 0.3333, 0.4806], ["Ga", 0.1667, 0.6667, 0.4383], ["Ga", 0.3333, 1.0, 0.4383], ["Ga", 0.1667, 0.1667, 0.4383], ["Ga", 0.3333, 0.5, 0.4383], ["Ga", 0.5, 0.8333, 0.4383], ["Ga", 0.5, 0.3333, 0.4383], ["Ga", 0.6667, 0.6667, 0.4383], ["Ga", 0.8333, 1.0, 0.4383], ["Ga", 0.6667, 0.1667, 0.4383], ["Ga", 0.8333, 0.5, 0.4383], ["Ga", 0.0, 0.8333, 0.4383], ["Ga", 1.0, 0.3333, 0.4383], ["N", 0.0, 0.5, 0.4244], ["N", 0.1667, 0.8333, 0.4244], ["N", 0.0, 0.0, 0.4244], ["N", 0.1667, 0.3333, 0.4244], ["N", 0.3333, 0.6667, 0.4244], ["N", 0.3333, 0.1667, 0.4244], ["N", 0.5, 0.5, 0.4244], ["N", 0.6667, 0.8333, 0.4244], ["N", 0.5, 0.0, 0.4244], ["N", 0.6667, 0.3333, 0.4244], ["N", 0.8333, 0.6667, 0.4244], ["N", 0.8333, 0.1667, 0.4244], ["Ga", 0.0, 0.5, 0.3821], ["Ga", 0.1667, 0.8333, 0.3821], ["Ga", 0.0, 0.0, 0.3821], ["Ga", 0.1667, 0.3333, 0.3821], ["Ga", 0.3333, 0.6667, 0.3821], ["Ga", 0.3333, 0.1667, 0.3821], ["Ga", 0.5, 0.5, 0.3821], ["Ga", 0.6667, 0.8333, 0.3821], ["Ga", 0.5, 0.0, 0.3821], ["Ga", 0.6667, 0.3333, 0.3821], ["Ga", 0.8333, 0.6667, 0.3821], ["Ga", 0.8333, 0.1667, 0.3821], ["N", 0.1667, 0.6667, 0.3683], ["N", 0.3333, 1.0, 0.3683], ["N", 0.1667, 0.1667, 0.3683], ["N", 0.3333, 0.5, 0.3683], ["N", 0.5, 0.8333, 0.3683], ["N", 0.5, 0.3333, 0.3683], ["N", 0.6667, 0.6667, 0.3683], ["N", 0.8333, 1.0, 0.3683], ["N", 0.6667, 0.1667, 0.3683], ["N", 0.8333, 0.5, 0.3683], ["N", 0.0, 0.8333, 0.3683], ["N", 1.0, 0.3333, 0.3683], ["H", 0.3333, 1.0, 0.3462], ["H", 0.1667, 0.1667, 0.3462], ["H", 0.3333, 0.5, 0.3462], ["H", 0.5, 0.8333, 0.3462], ["H", 0.6667, 0.6667, 0.3462], ["H", 0.6667, 0.1667, 0.3462], ["H", 0.8333, 0.5, 0.3462], ["H", 0.0, 0.8333, 0.3462], ["H", 1.0, 0.3333, 0.3462], ["Ga", 0.9921, 0.4934, 0.9956], ["Ga", 0.1736, 0.8365, 0.0057], ["Ga", 0.0034, 0.0028, 0.9979], ["Ga", 0.164, 0.3324, 0.9986], ["Ga", 0.3304, 0.6632, 0.008], ["Ga", 0.3405, 0.1789, 0.9991], ["Ga", 0.5019, 0.5053, 0.0023], ["Ga", 0.6668, 0.8286, 0.9994], ["Ga", 0.4985, 0.0006, 0.0014], ["Ga", 0.6672, 0.3337, 0.0009], ["Ga", 0.8358, 0.666, 0.0001], ["Ga", 0.8331, 0.1644, 0.9987], ["N", 0.1613, 0.6598, 0.0142], ["N", 0.3384, 0.0102, 0.0149], ["N", 0.17, 0.1697, 0.0131], ["N", 0.3306, 0.4972, 0.0153], ["N", 0.4999, 0.8322, 0.0138], ["N", 0.504, 0.3404, 0.0151], ["N", 0.6709, 0.6689, 0.0145], ["N", 0.8318, 0.9961, 0.0128], ["N", 0.6661, 0.1649, 0.0135], ["N", 0.8342, 0.499, 0.0138], ["N", 0.0031, 0.8343, 0.0141], ["N", 0.9979, 0.3325, 0.013], ["Ga", 0.1632, 0.6639, 0.0572], ["Ga", 0.3351, 0.0032, 0.057], ["Ga", 0.1671, 0.1668, 0.0554], ["Ga", 0.3323, 0.497, 0.0574], ["Ga", 0.5022, 0.8349, 0.057], ["Ga", 0.5006, 0.3337, 0.0567], ["Ga", 0.6679, 0.6673, 0.0565], ["Ga", 0.8339, 0.0, 0.0554], ["Ga", 0.6679, 0.1673, 0.056], ["Ga", 0.8341, 0.5, 0.0558], ["Ga", 0.9989, 0.8339, 0.0563], ["Ga", 0.9998, 0.3336, 0.0551], ["N", 0.0, 0.5, 0.07], ["N", 0.1667, 0.8333, 0.07], ["N", 0.0, 0.0, 0.07], ["N", 0.1667, 0.3333, 0.07], ["N", 0.3333, 0.6667, 0.07], ["N", 0.3333, 0.1667, 0.07], ["N", 0.5, 0.5, 0.07], ["N", 0.6667, 0.8333, 0.07], ["N", 0.5, 0.0, 0.07], ["N", 0.6667, 0.3333, 0.07], ["N", 0.8333, 0.6667, 0.07], ["N", 0.8333, 0.1667, 0.07], ["Ga", 0.0, 0.5, 0.1123], ["Ga", 0.1667, 0.8333, 0.1123], ["Ga", 0.0, 0.0, 0.1123], ["Ga", 0.1667, 0.3333, 0.1123], ["Ga", 0.3333, 0.6667, 0.1123], ["Ga", 0.3333, 0.1667, 0.1123], ["Ga", 0.5, 0.5, 0.1123], ["Ga", 0.6667, 0.8333, 0.1123], ["Ga", 0.5, 0.0, 0.1123], ["Ga", 0.6667, 0.3333, 0.1123], ["Ga", 0.8333, 0.6667, 0.1123], ["Ga", 0.8333, 0.1667, 0.1123], ["N", 0.1667, 0.6667, 0.1262], ["N", 0.3333, 1.0, 0.1262], ["N", 0.1667, 0.1667, 0.1262], ["N", 0.3333, 0.5, 0.1262], ["N", 0.5, 0.8333, 0.1262], ["N", 0.5, 0.3333, 0.1262], ["N", 0.6667, 0.6667, 0.1262], ["N", 0.8333, 1.0, 0.1262], ["N", 0.6667, 0.1667, 0.1262], ["N", 0.8333, 0.5, 0.1262], ["N", 0.0, 0.8333, 0.1262], ["N", 1.0, 0.3333, 0.1262], ["Ga", 0.1667, 0.6667, 0.1685], ["Ga", 0.3333, 1.0, 0.1685], ["Ga", 0.1667, 0.1667, 0.1685], ["Ga", 0.3333, 0.5, 0.1685], ["Ga", 0.5, 0.8333, 0.1685], ["Ga", 0.5, 0.3333, 0.1685], ["Ga", 0.6667, 0.6667, 0.1685], ["Ga", 0.8333, 1.0, 0.1685], ["Ga", 0.6667, 0.1667, 0.1685], ["Ga", 0.8333, 0.5, 0.1685], ["Ga", 0.0, 0.8333, 0.1685], ["Ga", 1.0, 0.3333, 0.1685], ["N", 0.0, 0.5, 0.1823], ["N", 0.1667, 0.8333, 0.1823], ["N", 0.0, 0.0, 0.1823], ["N", 0.1667, 0.3333, 0.1823], ["N", 0.3333, 0.6667, 0.1823], ["N", 0.3333, 0.1667, 0.1823], ["N", 0.5, 0.5, 0.1823], ["N", 0.6667, 0.8333, 0.1823], ["N", 0.5, 0.0, 0.1823], ["N", 0.6667, 0.3333, 0.1823], ["N", 0.8333, 0.6667, 0.1823], ["N", 0.8333, 0.1667, 0.1823], ["Ga", 0.0, 0.5, 0.2247], ["Ga", 0.1667, 0.8333, 0.2247], ["Ga", 0.0, 0.0, 0.2247], ["Ga", 0.1667, 0.3333, 0.2247], ["Ga", 0.3333, 0.6667, 0.2247], ["Ga", 0.3333, 0.1667, 0.2247], ["Ga", 0.5, 0.5, 0.2247], ["Ga", 0.6667, 0.8333, 0.2247], ["Ga", 0.5, 0.0, 0.2247], ["Ga", 0.6667, 0.3333, 0.2247], ["Ga", 0.8333, 0.6667, 0.2247], ["Ga", 0.8333, 0.1667, 0.2247], ["N", 0.1667, 0.6667, 0.2385], ["N", 0.3333, 1.0, 0.2385], ["N", 0.1667, 0.1667, 0.2385], ["N", 0.3333, 0.5, 0.2385], ["N", 0.5, 0.8333, 0.2385], ["N", 0.5, 0.3333, 0.2385], ["N", 0.6667, 0.6667, 0.2385], ["N", 0.8333, 1.0, 0.2385], ["N", 0.6667, 0.1667, 0.2385], ["N", 0.8333, 0.5, 0.2385], ["N", 0.0, 0.8333, 0.2385], ["N", 1.0, 0.3333, 0.2385], ["H", 0.3333, 1.0, 0.2606], ["H", 0.1667, 0.1667, 0.2606], ["H", 0.3333, 0.5, 0.2606], ["H", 0.5, 0.8333, 0.2606], ["H", 0.6667, 0.6667, 0.2606], ["H", 0.6667, 0.1667, 0.2606], ["H", 0.8333, 0.5, 0.2606], ["H", 0.0, 0.8333, 0.2606], ["H", 1.0, 0.3333, 0.2606], ["B", 0.3862, 0.9643, 0.9008], ["B", 0.4207, 0.7061, 0.8363], ["O", 0.662, 0.9348, 0.7001], ["O", 0.5697, 0.357, 0.7451], ["O", 0.5026, 0.9574, 0.9053], ["O", 0.6874, 0.5023, 0.8111], ["O", 0.9808, 0.7104, 0.9084], ["O", 0.3926, 0.114, 0.7468], ["O", 0.4678, 0.9723, 0.9609], ["O", 0.7988, 0.1658, 0.9025], ["B", 0.117, 0.1141, 0.9004], ["Tm", 0.9938, 0.3208, 0.9318], ["O", 0.2779, 0.3393, 0.8489], ["Tm", 0.3329, 0.3942, 0.9285], ["O", 0.5574, 0.8059, 0.8393], ["O", 0.3858, 0.6495, 0.8071], ["Tm", 0.6304, 0.6989, 0.8754], ["O", 0.8575, 0.3994, 0.8982], ["O", 0.5269, 0.0748, 0.6434], ["O", 0.0141, 0.1375, 0.9083], ["O", 0.3528, 0.9469, 0.7843], ["B", 0.1917, 0.8697, 0.7133], ["O", 0.1803, 0.4282, 0.9037], ["O", 0.5775, 0.9069, 0.7455], ["O", 0.2075, 0.3494, 0.6461], ["O", 0.9869, 0.9704, 0.649], ["O", 0.2038, 0.8794, 0.7448], ["Tm", 0.6635, 0.7566, 0.7287], ["O", 0.2559, 0.1967, 0.905], ["O", 0.6261, 0.7961, 0.9584], ["O", 0.1711, 0.3503, 0.9596], ["B", 0.589, 0.2094, 0.6556], ["O", 0.8288, 0.8168, 0.699], ["O", 0.1652, 0.9759, 0.6989], ["Tm", 0.3037, 0.1391, 0.862], ["O", 0.5402, 0.2264, 0.6811], ["O", 0.3521, 0.6828, 0.643], ["B", 0.5483, 0.6613, 0.9464], ["O", 0.7546, 0.1385, 0.73], ["O", 0.0803, 0.0048, 0.8792], ["O", 0.9661, 0.4766, 0.9565], ["O", 0.5168, 0.6334, 0.918], ["Tm", 0.574, 0.9936, 0.8606], ["O", 0.6832, 0.829, 0.7766], ["O", 0.8258, 0.8274, 0.8528], ["O", 0.4671, 0.4655, 0.6442], ["O", 0.813, 0.1395, 0.6438], ["Tm", 0.5963, 0.627, 0.7985], ["O", 0.0185, 0.9969, 0.9596], ["O", 0.2397, 0.5732, 0.7659], ["B", 0.3173, 0.9816, 0.7589], ["O", 0.9688, 0.32, 0.8423], ["O", 0.7109, 0.6032, 0.7562], ["O", 0.1477, 0.5785, 0.8134], ["B", 0.5263, 0.3159, 0.9483], ["O", 0.3598, 0.9869, 0.8735], ["Tm", 0.0936, 0.627, 0.7472], ["Tm", 0.9642, 0.771, 0.6738], ["O", 0.6656, 0.0348, 0.7896], ["Tm", 0.3429, 0.0236, 0.6707], ["B", 0.4687, 0.7104, 0.66], ["B", 0.6658, 0.0063, 0.7244], ["O", 0.2984, 0.9457, 0.9238], ["O", 0.1761, 0.8271, 0.6481], ["B", 0.576, 0.497, 0.7442], ["O", 0.7636, 0.2603, 0.8129], ["O", 0.3413, 0.357, 0.686], ["O", 0.6651, 0.2243, 0.8714], ["B", 0.884, 0.2123, 0.6674], ["Tm", 0.9613, 0.2998, 0.7239], ["O", 0.9886, 0.6247, 0.7878], ["Tm", 0.1442, 0.1575, 0.6859], ["Tm", 0.6293, 0.4642, 0.676], ["O", 0.6788, 0.3302, 0.6413], ["O", 0.7454, 0.5822, 0.88], ["O", 0.2145, 0.8401, 0.9664], ["Tm", 0.7996, 0.5167, 0.9269], ["O", 0.6994, 0.9019, 0.8934], ["O", 0.8866, 0.3289, 0.6785], ["B", 0.0322, 0.6015, 0.8137], ["B", 0.9057, 0.4596, 0.6694], ["O", 0.151, 0.5187, 0.7109], ["O", 0.9141, 0.4352, 0.7463], ["Tm", 0.1701, 0.4555, 0.8601], ["B", 0.3808, 0.0276, 0.8093], ["B", 0.5168, 0.2242, 0.7562], ["O", 0.4863, 0.5441, 0.9639], ["O", 0.4996, 0.5472, 0.842], ["B", 0.641, 0.9261, 0.7731], ["O", 0.4366, 0.6694, 0.6878], ["O", 0.8232, 0.1496, 0.9596], ["B", 0.3348, 0.9225, 0.9512], ["O", 0.5994, 0.7834, 0.6461], ["O", 0.2856, 0.0522, 0.8204], ["Tm", 0.9544, 0.7506, 0.8665], ["O", 0.3274, 0.6698, 0.8574], ["O", 0.7806, 0.0891, 0.8411], ["O", 0.5462, 0.3866, 0.9233], ["O", 0.4878, 0.3337, 0.8538], ["Tm", 0.0413, 0.838, 0.9435], ["O", 0.6053, 0.216, 0.7759], ["O", 0.0077, 0.5278, 0.6482], ["O", 0.5177, 0.0798, 0.8202], ["Tm", 0.3141, 0.4712, 0.7244], ["B", 0.7713, 0.2625, 0.891], ["Tm", 0.7165, 0.4234, 0.8507], ["B", 0.3378, 0.3899, 0.6578], ["Tm", 0.6719, 0.9893, 0.9325], ["O", 0.8502, 0.6731, 0.9607], ["B", 0.4213, 0.4077, 0.848], ["O", 0.8451, 0.5186, 0.6841], ["O", 0.4674, 0.5084, 0.7599], ["Tm", 0.7715, 0.4534, 0.775], ["Tm", 0.7912, 0.9345, 0.6679], ["Tm", 0.2172, 0.6739, 0.6789], ["O", 0.076, 0.7281, 0.707], ["B", 0.2558, 0.5997, 0.7945], ["O", 0.9428, 0.1546, 0.6841], ["O", 0.9674, 0.5959, 0.8392], ["O", 0.5702, 0.537, 0.7138], ["O", 0.2877, 0.1502, 0.6464], ["B", 0.6364, 0.1398, 0.7989], ["O", 0.393, 0.2396, 0.9605], ["O", 0.7837, 0.6509, 0.6459], ["O", 0.3173, 0.8711, 0.7014], ["B", 0.8428, 0.2256, 0.8323], ["O", 0.1399, 0.2665, 0.7252], ["O", 0.6484, 0.3335, 0.9611], ["Tm", 0.8826, 0.0259, 0.8714]]}, "structure_after_r2scan": {"lattice_angstrom": [[9.567, 5.524, 0.0], [-9.567, 5.524, 0.0], [0.0, 0.0, 46.241]], "sites_fractional": [["Ga", 0.9991, 0.5036, 0.6079], ["Ga", 0.1672, 0.8322, 0.6087], ["Ga", 0.0011, 0.9964, 0.6096], ["Ga", 0.1707, 0.3358, 0.607], ["Ga", 0.3337, 0.6695, 0.6037], ["Ga", 0.3253, 0.1649, 0.6082], ["Ga", 0.496, 0.4964, 0.6045], ["Ga", 0.6527, 0.8234, 0.6056], ["Ga", 0.5047, 0.0117, 0.6047], ["Ga", 0.6689, 0.3353, 0.6021], ["Ga", 0.8253, 0.6651, 0.6079], ["Ga", 0.8324, 0.1653, 0.6045], ["N", 0.1647, 0.666, 0.593], ["N", 0.3313, 0.0006, 0.5933], ["N", 0.16, 0.1651, 0.593], ["N", 0.3324, 0.5017, 0.5915], ["N", 0.4984, 0.8409, 0.5919], ["N", 0.4957, 0.3288, 0.5922], ["N", 0.6603, 0.6636, 0.5918], ["N", 0.8285, 0.9921, 0.5945], ["N", 0.6716, 0.1697, 0.5902], ["N", 0.836, 0.5048, 0.5924], ["N", 0.9988, 0.8304, 0.5942], ["N", 0.0018, 0.3361, 0.5945], ["Ga", 0.1657, 0.6671, 0.5508], ["Ga", 0.3322, 1.0, 0.5511], ["Ga", 0.1654, 0.1659, 0.5511], ["Ga", 0.3329, 0.4997, 0.5499], ["Ga", 0.5003, 0.8349, 0.5499], ["Ga", 0.4982, 0.3319, 0.5502], ["Ga", 0.6665, 0.6662, 0.5501], ["Ga", 0.8335, 0.9981, 0.5513], ["Ga", 0.6672, 0.1665, 0.549], ["Ga", 0.835, 0.5021, 0.5504], ["Ga", 0.0001, 0.8331, 0.5518], ["Ga", 0.0012, 0.3347, 0.5512], ["N", 0.0, 0.5, 0.5368], ["N", 0.1667, 0.8333, 0.5368], ["N", 0.0, 0.0, 0.5368], ["N", 0.1667, 0.3333, 0.5368], ["N", 0.3333, 0.6667, 0.5368], ["N", 0.3333, 0.1667, 0.5368], ["N", 0.5, 0.5, 0.5368], ["N", 0.6667, 0.8333, 0.5368], ["N", 0.5, 0.0, 0.5368], ["N", 0.6667, 0.3333, 0.5368], ["N", 0.8333, 0.6667, 0.5368], ["N", 0.8333, 0.1667, 0.5368], ["Ga", 0.0, 0.5, 0.4944], ["Ga", 0.1667, 0.8333, 0.4944], ["Ga", 0.0, 0.0, 0.4944], ["Ga", 0.1667, 0.3333, 0.4944], ["Ga", 0.3333, 0.6667, 0.4944], ["Ga", 0.3333, 0.1667, 0.4944], ["Ga", 0.5, 0.5, 0.4944], ["Ga", 0.6667, 0.8333, 0.4944], ["Ga", 0.5, 0.0, 0.4944], ["Ga", 0.6667, 0.3333, 0.4944], ["Ga", 0.8333, 0.6667, 0.4944], ["Ga", 0.8333, 0.1667, 0.4944], ["N", 0.1667, 0.6667, 0.4806], ["N", 0.3333, 1.0, 0.4806], ["N", 0.1667, 0.1667, 0.4806], ["N", 0.3333, 0.5, 0.4806], ["N", 0.5, 0.8333, 0.4806], ["N", 0.5, 0.3333, 0.4806], ["N", 0.6667, 0.6667, 0.4806], ["N", 0.8333, 1.0, 0.4806], ["N", 0.6667, 0.1667, 0.4806], ["N", 0.8333, 0.5, 0.4806], ["N", 0.0, 0.8333, 0.4806], ["N", 1.0, 0.3333, 0.4806], ["Ga", 0.1667, 0.6667, 0.4383], ["Ga", 0.3333, 1.0, 0.4383], ["Ga", 0.1667, 0.1667, 0.4383], ["Ga", 0.3333, 0.5, 0.4383], ["Ga", 0.5, 0.8333, 0.4383], ["Ga", 0.5, 0.3333, 0.4383], ["Ga", 0.6667, 0.6667, 0.4383], ["Ga", 0.8333, 1.0, 0.4383], ["Ga", 0.6667, 0.1667, 0.4383], ["Ga", 0.8333, 0.5, 0.4383], ["Ga", 0.0, 0.8333, 0.4383], ["Ga", 1.0, 0.3333, 0.4383], ["N", 0.0, 0.5, 0.4244], ["N", 0.1667, 0.8333, 0.4244], ["N", 0.0, 0.0, 0.4244], ["N", 0.1667, 0.3333, 0.4244], ["N", 0.3333, 0.6667, 0.4244], ["N", 0.3333, 0.1667, 0.4244], ["N", 0.5, 0.5, 0.4244], ["N", 0.6667, 0.8333, 0.4244], ["N", 0.5, 0.0, 0.4244], ["N", 0.6667, 0.3333, 0.4244], ["N", 0.8333, 0.6667, 0.4244], ["N", 0.8333, 0.1667, 0.4244], ["Ga", 0.0, 0.5, 0.3821], ["Ga", 0.1667, 0.8333, 0.3821], ["Ga", 0.0, 0.0, 0.3821], ["Ga", 0.1667, 0.3333, 0.3821], ["Ga", 0.3333, 0.6667, 0.3821], ["Ga", 0.3333, 0.1667, 0.3821], ["Ga", 0.5, 0.5, 0.3821], ["Ga", 0.6667, 0.8333, 0.3821], ["Ga", 0.5, 0.0, 0.3821], ["Ga", 0.6667, 0.3333, 0.3821], ["Ga", 0.8333, 0.6667, 0.3821], ["Ga", 0.8333, 0.1667, 0.3821], ["N", 0.1667, 0.6667, 0.3683], ["N", 0.3333, 1.0, 0.3683], ["N", 0.1667, 0.1667, 0.3683], ["N", 0.3333, 0.5, 0.3683], ["N", 0.5, 0.8333, 0.3683], ["N", 0.5, 0.3333, 0.3683], ["N", 0.6667, 0.6667, 0.3683], ["N", 0.8333, 1.0, 0.3683], ["N", 0.6667, 0.1667, 0.3683], ["N", 0.8333, 0.5, 0.3683], ["N", 0.0, 0.8333, 0.3683], ["N", 1.0, 0.3333, 0.3683], ["H", 0.3333, 1.0, 0.3462], ["H", 0.1667, 0.1667, 0.3462], ["H", 0.3333, 0.5, 0.3462], ["H", 0.5, 0.8333, 0.3462], ["H", 0.6667, 0.6667, 0.3462], ["H", 0.6667, 0.1667, 0.3462], ["H", 0.8333, 0.5, 0.3462], ["H", 0.0, 0.8333, 0.3462], ["H", 1.0, 0.3333, 0.3462], ["Ga", 0.9917, 0.4916, 0.9953], ["Ga", 0.1716, 0.8365, 0.0045], ["Ga", 0.0051, 0.0021, 0.9983], ["Ga", 0.1648, 0.3319, 0.9986], ["Ga", 0.3317, 0.6635, 0.0073], ["Ga", 0.341, 0.1788, 0.9992], ["Ga", 0.503, 0.5056, 0.0026], ["Ga", 0.6689, 0.8289, 0.9996], ["Ga", 0.4989, 0.0006, 0.0013], ["Ga", 0.668, 0.3343, 0.001], ["Ga", 0.8408, 0.6695, 0.9983], ["Ga", 0.8335, 0.1633, 0.9986], ["N", 0.1624, 0.6608, 0.0136], ["N", 0.3383, 0.0093, 0.0147], ["N", 0.1715, 0.1702, 0.0134], ["N", 0.3315, 0.4977, 0.0154], ["N", 0.5015, 0.8326, 0.0138], ["N", 0.5048, 0.3406, 0.0153], ["N", 0.6738, 0.6689, 0.0142], ["N", 0.8333, 0.9959, 0.0132], ["N", 0.6665, 0.165, 0.0136], ["N", 0.8353, 0.5008, 0.0134], ["N", 0.0036, 0.8342, 0.0146], ["N", 0.9984, 0.3318, 0.0131], ["Ga", 0.1632, 0.6641, 0.0566], ["Ga", 0.3347, 0.003, 0.0566], ["Ga", 0.1672, 0.1669, 0.0553], ["Ga", 0.3322, 0.4972, 0.0572], ["Ga", 0.5022, 0.8348, 0.0568], ["Ga", 0.5006, 0.3337, 0.0566], ["Ga", 0.6689, 0.6674, 0.0561], ["Ga", 0.8341, 0.0, 0.0553], ["Ga", 0.6678, 0.1672, 0.0558], ["Ga", 0.8342, 0.5008, 0.0553], ["Ga", 0.9988, 0.8336, 0.0561], ["Ga", 0.9997, 0.3335, 0.055], ["N", 0.0, 0.5, 0.07], ["N", 0.1667, 0.8333, 0.07], ["N", 0.0, 0.0, 0.07], ["N", 0.1667, 0.3333, 0.07], ["N", 0.3333, 0.6667, 0.07], ["N", 0.3333, 0.1667, 0.07], ["N", 0.5, 0.5, 0.07], ["N", 0.6667, 0.8333, 0.07], ["N", 0.5, 0.0, 0.07], ["N", 0.6667, 0.3333, 0.07], ["N", 0.8333, 0.6667, 0.07], ["N", 0.8333, 0.1667, 0.07], ["Ga", 0.0, 0.5, 0.1123], ["Ga", 0.1667, 0.8333, 0.1123], ["Ga", 0.0, 0.0, 0.1123], ["Ga", 0.1667, 0.3333, 0.1123], ["Ga", 0.3333, 0.6667, 0.1123], ["Ga", 0.3333, 0.1667, 0.1123], ["Ga", 0.5, 0.5, 0.1123], ["Ga", 0.6667, 0.8333, 0.1123], ["Ga", 0.5, 0.0, 0.1123], ["Ga", 0.6667, 0.3333, 0.1123], ["Ga", 0.8333, 0.6667, 0.1123], ["Ga", 0.8333, 0.1667, 0.1123], ["N", 0.1667, 0.6667, 0.1262], ["N", 0.3333, 1.0, 0.1262], ["N", 0.1667, 0.1667, 0.1262], ["N", 0.3333, 0.5, 0.1262], ["N", 0.5, 0.8333, 0.1262], ["N", 0.5, 0.3333, 0.1262], ["N", 0.6667, 0.6667, 0.1262], ["N", 0.8333, 1.0, 0.1262], ["N", 0.6667, 0.1667, 0.1262], ["N", 0.8333, 0.5, 0.1262], ["N", 0.0, 0.8333, 0.1262], ["N", 1.0, 0.3333, 0.1262], ["Ga", 0.1667, 0.6667, 0.1685], ["Ga", 0.3333, 1.0, 0.1685], ["Ga", 0.1667, 0.1667, 0.1685], ["Ga", 0.3333, 0.5, 0.1685], ["Ga", 0.5, 0.8333, 0.1685], ["Ga", 0.5, 0.3333, 0.1685], ["Ga", 0.6667, 0.6667, 0.1685], ["Ga", 0.8333, 1.0, 0.1685], ["Ga", 0.6667, 0.1667, 0.1685], ["Ga", 0.8333, 0.5, 0.1685], ["Ga", 0.0, 0.8333, 0.1685], ["Ga", 1.0, 0.3333, 0.1685], ["N", 0.0, 0.5, 0.1823], ["N", 0.1667, 0.8333, 0.1823], ["N", 0.0, 0.0, 0.1823], ["N", 0.1667, 0.3333, 0.1823], ["N", 0.3333, 0.6667, 0.1823], ["N", 0.3333, 0.1667, 0.1823], ["N", 0.5, 0.5, 0.1823], ["N", 0.6667, 0.8333, 0.1823], ["N", 0.5, 0.0, 0.1823], ["N", 0.6667, 0.3333, 0.1823], ["N", 0.8333, 0.6667, 0.1823], ["N", 0.8333, 0.1667, 0.1823], ["Ga", 0.0, 0.5, 0.2247], ["Ga", 0.1667, 0.8333, 0.2247], ["Ga", 0.0, 0.0, 0.2247], ["Ga", 0.1667, 0.3333, 0.2247], ["Ga", 0.3333, 0.6667, 0.2247], ["Ga", 0.3333, 0.1667, 0.2247], ["Ga", 0.5, 0.5, 0.2247], ["Ga", 0.6667, 0.8333, 0.2247], ["Ga", 0.5, 0.0, 0.2247], ["Ga", 0.6667, 0.3333, 0.2247], ["Ga", 0.8333, 0.6667, 0.2247], ["Ga", 0.8333, 0.1667, 0.2247], ["N", 0.1667, 0.6667, 0.2385], ["N", 0.3333, 1.0, 0.2385], ["N", 0.1667, 0.1667, 0.2385], ["N", 0.3333, 0.5, 0.2385], ["N", 0.5, 0.8333, 0.2385], ["N", 0.5, 0.3333, 0.2385], ["N", 0.6667, 0.6667, 0.2385], ["N", 0.8333, 1.0, 0.2385], ["N", 0.6667, 0.1667, 0.2385], ["N", 0.8333, 0.5, 0.2385], ["N", 0.0, 0.8333, 0.2385], ["N", 1.0, 0.3333, 0.2385], ["H", 0.3333, 1.0, 0.2606], ["H", 0.1667, 0.1667, 0.2606], ["H", 0.3333, 0.5, 0.2606], ["H", 0.5, 0.8333, 0.2606], ["H", 0.6667, 0.6667, 0.2606], ["H", 0.6667, 0.1667, 0.2606], ["H", 0.8333, 0.5, 0.2606], ["H", 0.0, 0.8333, 0.2606], ["H", 1.0, 0.3333, 0.2606], ["B", 0.3831, 0.9464, 0.9001], ["B", 0.4299, 0.6899, 0.8357], ["O", 0.6657, 0.9417, 0.7], ["O", 0.5752, 0.3595, 0.7473], ["O", 0.493, 0.9291, 0.9051], ["O", 0.7, 0.5043, 0.8137], ["O", 0.9915, 0.6922, 0.9079], ["O", 0.3988, 0.1168, 0.7486], ["O", 0.4667, 0.9688, 0.9611], ["O", 0.803, 0.1578, 0.9034], ["B", 0.1225, 0.1105, 0.9036], ["Tm", 0.9951, 0.3141, 0.9313], ["O", 0.2773, 0.3247, 0.8503], ["Tm", 0.3376, 0.3972, 0.9286], ["O", 0.5699, 0.7856, 0.8372], ["O", 0.389, 0.6303, 0.8071], ["Tm", 0.6397, 0.6911, 0.8758], ["O", 0.8444, 0.3846, 0.8968], ["O", 0.5326, 0.0765, 0.6435], ["O", 0.0194, 0.1371, 0.9093], ["O", 0.3559, 0.944, 0.7847], ["B", 0.1956, 0.8711, 0.7138], ["O", 0.1836, 0.4279, 0.9038], ["O", 0.584, 0.9063, 0.7459], ["O", 0.2112, 0.3503, 0.6466], ["O", 0.9923, 0.9752, 0.6494], ["O", 0.2078, 0.8819, 0.7452], ["Tm", 0.6735, 0.759, 0.7302], ["O", 0.2617, 0.1973, 0.9063], ["O", 0.6322, 0.7949, 0.9589], ["O", 0.1729, 0.3498, 0.9598], ["B", 0.5948, 0.2112, 0.6558], ["O", 0.8374, 0.8249, 0.6996], ["O", 0.17, 0.9777, 0.6992], ["Tm", 0.3033, 0.1255, 0.8639], ["O", 0.547, 0.2278, 0.6815], ["O", 0.354, 0.6819, 0.6432], ["B", 0.5532, 0.6605, 0.9468], ["O", 0.7604, 0.1397, 0.7316], ["O", 0.0839, 0.9833, 0.8878], ["O", 0.9608, 0.4664, 0.9566], ["O", 0.5246, 0.6335, 0.9183], ["Tm", 0.5628, 0.9656, 0.8598], ["O", 0.6916, 0.8311, 0.7772], ["O", 0.8403, 0.8245, 0.8546], ["O", 0.4714, 0.4691, 0.6442], ["O", 0.8196, 0.1445, 0.6442], ["Tm", 0.607, 0.629, 0.8005], ["O", 0.028, 0.9981, 0.9606], ["O", 0.2413, 0.5634, 0.7661], ["B", 0.3221, 0.9824, 0.7596], ["O", 0.9719, 0.2876, 0.8443], ["O", 0.7195, 0.6058, 0.758], ["O", 0.1515, 0.5541, 0.8145], ["B", 0.5279, 0.3159, 0.9485], ["O", 0.3548, 0.9656, 0.8728], ["Tm", 0.1021, 0.63, 0.7479], ["Tm", 0.9692, 0.7744, 0.6746], ["O", 0.6699, 0.034, 0.79], ["Tm", 0.3495, 0.0249, 0.6713], ["B", 0.4719, 0.7112, 0.66], ["B", 0.6702, 0.0085, 0.7251], ["O", 0.3035, 0.9477, 0.9232], ["O", 0.1805, 0.8291, 0.6485], ["B", 0.5848, 0.5008, 0.7455], ["O", 0.7693, 0.2537, 0.8153], ["O", 0.3491, 0.3602, 0.6862], ["O", 0.6515, 0.1964, 0.8731], ["B", 0.8896, 0.2173, 0.668], ["Tm", 0.9676, 0.3026, 0.7248], ["O", 0.0011, 0.6177, 0.7901], ["Tm", 0.149, 0.16, 0.6862], ["Tm", 0.6301, 0.4646, 0.6763], ["O", 0.6837, 0.3328, 0.6415], ["O", 0.7521, 0.574, 0.8804], ["O", 0.2112, 0.8458, 0.9654], ["Tm", 0.809, 0.514, 0.9274], ["O", 0.7034, 0.895, 0.893], ["O", 0.8889, 0.332, 0.6794], ["B", 0.0389, 0.5827, 0.8152], ["B", 0.908, 0.4617, 0.6698], ["O", 0.1577, 0.5215, 0.7118], ["O", 0.9199, 0.4402, 0.7464], ["Tm", 0.1731, 0.4483, 0.8598], ["B", 0.384, 0.0235, 0.81], ["B", 0.5234, 0.2266, 0.7581], ["O", 0.4857, 0.5446, 0.9645], ["O", 0.4981, 0.5332, 0.8436], ["B", 0.6478, 0.9268, 0.7735], ["O", 0.4421, 0.6705, 0.6878], ["O", 0.8219, 0.1421, 0.96], ["B", 0.3352, 0.9231, 0.951], ["O", 0.6026, 0.7869, 0.6461], ["O", 0.2882, 0.0464, 0.8215], ["Tm", 0.9597, 0.7328, 0.8664], ["O", 0.3421, 0.6689, 0.8573], ["O", 0.7705, 0.0696, 0.8417], ["O", 0.5477, 0.3882, 0.9239], ["O", 0.4877, 0.319, 0.8547], ["Tm", 0.0557, 0.8566, 0.9367], ["O", 0.6116, 0.2192, 0.7781], ["O", 0.0111, 0.5288, 0.6486], ["O", 0.5201, 0.0731, 0.821], ["Tm", 0.3215, 0.4732, 0.7252], ["B", 0.7632, 0.2444, 0.8913], ["Tm", 0.7147, 0.4043, 0.8526], ["B", 0.3426, 0.3919, 0.658], ["Tm", 0.6707, 0.9809, 0.9319], ["O", 0.8663, 0.6838, 0.9592], ["B", 0.421, 0.3934, 0.849], ["O", 0.8486, 0.5229, 0.6841], ["O", 0.477, 0.5144, 0.7607], ["Tm", 0.7781, 0.4552, 0.7764], ["Tm", 0.7941, 0.9378, 0.6684], ["Tm", 0.2209, 0.6741, 0.6794], ["O", 0.0801, 0.7298, 0.7075], ["B", 0.2589, 0.5817, 0.7948], ["O", 0.9486, 0.16, 0.6848], ["O", 0.9768, 0.5718, 0.8412], ["O", 0.5817, 0.5405, 0.715], ["O", 0.2951, 0.1538, 0.6469], ["B", 0.6407, 0.1375, 0.8002], ["O", 0.3945, 0.239, 0.9609], ["O", 0.7866, 0.6558, 0.6462], ["O", 0.3212, 0.8717, 0.702], ["B", 0.8422, 0.2065, 0.8335], ["O", 0.1474, 0.2695, 0.7255], ["O", 0.65, 0.3338, 0.9615], ["Tm", 0.8896, 0.0242, 0.8719]]}, "definitions": "The barrier for holes is the channel's valence edge less the insulator's, and that for electrons is the insulator's conduction edge less the channel's. By our own rule, the glass's valence edge passes over one filled level for every 20 anions, which in oxides usually puts it 0.2 to 0.7 eV under the highest, and with nitrogen can put it further. Its conduction edge passes over up to as many empty levels that are spread over fewer than ten atoms.", "run_times": ["r²SCAN and HSE06 on the channel's crystal in our DFT code (4 atoms): 11 s on 16 vCPUs (Intel Xeon).", "melt, quench and vibrations of the glass with PET-MAD, 6 runs (110 atoms): 1,447 to 2,064 s each on 4 vCPUs (AMD EPYC, Intel Xeon).", "r²SCAN relaxation of the glass in our DFT code, 6 runs (110 atoms): 179 to 534 s each on 16 vCPUs (AMD EPYC).", "levels of the glass in our DFT code, once with HSE06 and twice with dielectric-dependent PBE0, 6 runs (110 atoms): 210 to 608 s each on 16 vCPUs (AMD EPYC, Intel Xeon).", "melt and quench of the insulator on the channel with PET-MAD, 10 runs (297 atoms): 772 to 1,518 s each on 16 vCPUs (AMD EPYC, Intel Xeon).", "r²SCAN relaxation of the stack in our DFT code, 10 runs (387 atoms): 386 to 984 s each on 16 vCPUs (AMD EPYC, Intel Xeon)."]}